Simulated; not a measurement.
{"formula": "Ba2AgP2", "space_group": "C2/m", "property": "band gap", "method": {"name": "HSE06, without phonons or spin–orbit coupling, but for the values that name the coupling", "program": "dft", "known_error": "In our tests on 80 compounds of Cu or Ag, HSE06 missed the measured gap by 0.35 eV on average, and was usually too narrow."}, "notes": ["The change that spin–orbit coupling makes to the gap is from HSE06 made self-consistent with it.", "Coordinates of k are in the reciprocal axes of the conventional cell."], "values": {"band_gap_eV": 0.44, "gap_type": "direct", "valence_top_at": "zone-boundary point k = (1, 0, 0)", "conduction_bottom_at": "zone-boundary point k = (1, 0, 0)", "least_direct_gap_eV": 0.44, "band_gap_with_spin_orbit_eV": 0.45, "least_direct_gap_with_spin_orbit_eV": 0.45}, "structure": {"cell": {"a": 11.709, "b": 4.44, "c": 11.238, "beta": 109.41}, "sites": [["Ba", "4i", 0.0872, 0, 0.408], ["Ba", "4i", 0.2995, 0, 0.8516], ["Ag", "4i", 0.426, 0, 0.1748], ["P", "4i", 0.0401, 0, 0.9216], ["P", "4i", 0.3446, 0, 0.3568]], "relaxed_in": "r²SCAN+rVV10", "starting_structure": "a calculated one from the Alexandria database"}, "ground_state": {"method": "r²SCAN+rVV10", "program": "dft", "energy_above_hull_meV_per_atom": 50, "band_gap_eV": 0.09, "magnetic_order": "none"}, "run_times": {"this_property": ["HSE06 single point with band energies, 4 runs (10 atoms): from 13 s (25 k-points, bands at 5 k-points) to 24 s (54 k-points, bands at 5 k-points) on 16 vCPUs, summing to 76 s.", "r²SCAN+SOC single point with band energies (10 atoms, 120 k-points, with a search for the band edges over many further k-points): 18 s on 16 vCPUs (AMD EPYC).", "HSE06+SOC single point with band energies, 2 runs (10 atoms, 25 k-points): 71 s (bands at 1 k-point) and 1.7 min (bands at 5 k-points) on 16 vCPUs (AMD EPYC).", "r²SCAN single point, 2 runs (10 atoms): 7 s (36 k-points) and 20 s (180 k-points) on 4 vCPUs (AMD EPYC).", "r²SCAN single point with band energies (10 atoms, 98 k-points, bands at 112 k-points): 7 s on 16 vCPUs (AMD EPYC).", "r²SCAN single point with band energies (10 atoms, 98 k-points, bands at 5 k-points): 13 s on 4 vCPUs (AMD EPYC).", "Together these used 76 vCPU-minutes."]}}